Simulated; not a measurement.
{"formula": "Pt3Ga", "space_group": "P4/mbm", "property": "electric field gradients and quadrupole couplings", "method": {"name": "r²SCAN", "program": "dft", "known_error": "These runs use's own PAW data, which differ from the ground state's."}, "notes": ["The gradients are for atoms at rest. Vzz is the tensor's principal value of largest size. A coupling is the size of eQVzz/h, for the isotope's tabulated quadrupole moment Q (Stone, IAEA, INDC(NDS)-0833, 2021). A site's number counts its element's sites in the structure's order.", "Spin–orbit coupling is left out, which can move the gradients at and beside Pt. In our tests it moved some heavy elements' by next to nothing, and Bi's in Bi₂Se₃ by over half."], "caution": "Some of these results are doubtful; see the notes after them.", "values": {"sites": {"Pt1": {"Vzz_1e21_V_per_m2": -12.1, "asymmetry": 0.0, "Vzz_axis": "along c"}, "Pt2": {"Vzz_1e21_V_per_m2": -7.41, "asymmetry": 0.68, "Vzz_axis": "at right angles to c"}, "Pt3": {"Vzz_1e21_V_per_m2": -11.3, "asymmetry": 0.38, "Vzz_axis": "at right angles to c"}, "Ga": {"Vzz_1e21_V_per_m2": -3.55, "asymmetry": 0.51, "isotope": "69Ga", "quadrupole_coupling_size_MHz": 14.7, "highest_NQR_line_MHz": 7.65}}}, "structure": {"cell": {"a": 5.499, "c": 7.918}, "sites": [["Pt", "4e", 0, 0, 0.246], ["Pt", "4g", 0.1902, 0.6902, 0], ["Pt", "4h", 0.2717, 0.7717, 0.5], ["Ga", "4f", 0, 0.5, 0.2621]], "relaxed_in": "r²SCAN", "starting_structure": "a measured one from the Crystallography Open Database"}, "ground_state": {"method": "r²SCAN", "program": "dft", "energy_above_hull_meV_per_atom": 0, "magnetic_order": "none"}, "notes_on_the_results": {"notes": ["By Löwdin's projections in the DFT code, Pt1's d orbitals hold 8.97 electrons, and dxy + dx²−y² − (dxz + dyz)/2 − dz² is +0.04, with z along the axis of Vzz; Pt2's d orbitals hold 8.98 electrons, and dxy + dx²−y² − (dxz + dyz)/2 − dz² is +0.01, with z along the axis of Vzz; Pt3's d orbitals hold 8.97 electrons, and dxy + dx²−y² − (dxz + dyz)/2 − dz² is +0.03, with z along the axis of Vzz. These counts move charge from anions to cations, so they compare only between sites with like neighbours, and to about 0.03 electron. A positive imbalance makes Vzz more positive, but uneven p orbitals, which aren't counted, often outweigh it.", "The gradient at Pt1, Pt2 and Pt3 is what is left of large parts that cancel.", "At Ga, a coarser mesh of k-points may change the gradient by up to a quarter, or by 0.04 × 10²¹ V/m² where it is small.", "We haven't compared a gradient at Pt1, Pt2 and Pt3 with measurement, so the known error doesn't cover it."]}, "run_times": {"this_property": ["r²SCAN single point with electric field gradients (16 atoms, 768 k-points): 3.5 min on 4 vCPUs (Intel Xeon).", "r²SCAN single point with electric field gradients on a coarser k-mesh as a check (16 atoms, 392 k-points): 36 s on 4 vCPUs (Intel Xeon).", "r²SCAN single point (16 atoms, 392 k-points): 54 s on 4 vCPUs (AMD EPYC).", "Together these used 20 vCPU-minutes."]}}